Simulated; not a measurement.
{"formula": "InAlF6", "space_group": "P-31c", "property": "band gap", "method": {"name": "HSE06, without phonons or spin–orbit coupling, but for the values that name the coupling", "program": "dft"}, "notes": ["HSE06's band edges were sought on its k-mesh, at points where the ground state's bands lie at or near their edges, and where its own levels pointed to a narrower gap. So a place that symmetry doesn't fix is usually taken from those bands, and is only rough.", "Coordinates of k are in the reciprocal axes of the conventional cell."], "caution": "The crystal's structure or ground state is in some doubt; see the notes after the results.", "values": {"band_gap_eV": 7.57, "gap_type": "indirect", "valence_top_at": "near k = (0.67, −0.33, 0.09)", "conduction_bottom_at": "Γ", "least_direct_gap_eV": 7.71, "least_direct_gap_at": "Γ", "band_gap_with_spin_orbit_eV": 7.57}, "structure": {"cell": {"a": 4.924, "c": 9.149}, "sites": [["In", "2c", "1/3", "2/3", 0.25], ["Al", "2b", 0, 0, 0], ["F", "12i", 0.0169, 0.3074, 0.1147]], "relaxed_in": "r²SCAN", "starting_structure": "a calculated one from the Alexandria database"}, "ground_state": {"method": "r²SCAN", "program": "dft", "energy_above_hull_meV_per_atom": 10, "band_gap_eV": 6.13, "magnetic_order": "none"}, "notes_on_the_results": {"notes": ["Spin–orbit coupling doesn't change the gap in r²SCAN on this structure, and so is taken not to change HSE06's.", "The remaining notes are on the crystal's structure and ground state.", "Another structure of this formula, one from Alexandria in space group R-3, lies 10 meV per atom below the crystal."], "on_the_method": {"known_error": "In our tests on 19 halides to which it gave over 6 eV, HSE06 was 2 eV narrower than the measured gap on average."}}, "run_times": {"this_property": ["HSE06 single point with band energies (16 atoms, 32 k-points, bands at 1 k-point): 11 s on 16 vCPUs (AMD EPYC).", "r²SCAN+SOC single point with band energies (16 atoms, 75 k-points, with a search for the band edges over many further k-points): 11 s on 16 vCPUs (AMD EPYC).", "Together these used 5.9 vCPU-minutes.", "Of these, the runs added for a study of the band edges with spin–orbit coupling (methods run: r²SCAN+SOC) used 2.9 vCPU-minutes.", "A calculation may also rest on runs that weren't added for it."]}}